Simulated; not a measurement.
{"formula": "Sc4Se3S", "space_group": "Cmmm", "property": "Bader charges", "method": {"name": "r²SCAN, with Bader's analysis of the density", "program": "our DFT code", "known_error": "In our tests on over 100 crystals, our DFT code's and VASP's mean charges of an element differed by 0.01 e in the median, and by about 0.3 e at most, in perchlorates, where our DFT code's match a calculation with all the electrons."}, "notes": ["Sites are numbered by element in the order of the structure's list, and are given only where an element's atoms differ by 0.05 e or more.", "A Bader charge is not an oxidation state: in a salt it's usually smaller, and in an alloy it also counts how the atoms share the space.", "Our own script averages the atoms' charges, and gives any maximum of the density on a bond between two like atoms of a non-metal or metalloid to those atoms.", "Electrons between the atoms, as in an electride, count as an atom's unless the density has a maximum there."], "values": {"mean_charges_e": {"Sc": 1.59, "Se": -1.51, "S": -1.83}, "charges_of_unlike_sites_e": {"Se1": -1.43, "Se2": -1.54}, "mean_basin_volumes_Å3": {"Sc": 11.3, "Se": 29.1, "S": 25.3}}, "structure": {"cell": {"a": 7.668, "b": 10.813, "c": 3.807}, "sites": [["Sc", "4g", 0.2251, 0, 0], ["Sc", "4j", 0, 0.2347, 0.5], ["Se", "2c", 0.5, 0, 0.5], ["Se", "4e", 0.25, 0.25, 0], ["S", "2d", 0, 0, 0.5]], "relaxed_in": "r²SCAN", "starting_structure": "a calculated one from the Alexandria database"}, "ground_state": {"method": "r²SCAN", "program": "our DFT code", "energy_above_hull_meV_per_atom": 36, "magnetic_order": "none"}, "run_times": {"this_property": ["Our DFT code, r²SCAN single point with Bader charges (8 atoms, 600 k-points): 25 s on 4 vCPUs (AMD EPYC)."]}}